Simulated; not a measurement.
{"formula": "KAgFe2Cl8", "space_group": "P-3m1", "property": "relaxed structure and formation energy", "method": {"name": "r²SCAN+U+rVV10 (U = 2.5 eV on Fe)", "program": "dft", "known_error": "On oxides and halides with a U in our tests, it missed measured formation enthalpies by 0.03 eV per atom and volumes by 2% on average. Its competing phases and elements may have used any of our builds. Put on one zero, their energies agreed within 0.13 meV per atom in nine of ten, but about one magnetic run in fifty ended in another state."}, "notes": ["A learned potential took the relaxation's first steps, and DFT finished it. No distortion of lower symmetry was looked for, except any that an order of spins or orbitals brings, so the crystal may be unstable against one.", "The hull is built from a list of measured and predicted phases of these elements, in the same method. Most of those were relaxed by a learned potential and then loosely by DFT, which in a few left the potential's cell as it was.", "The energies of the metals with a U, and of O₂, F₂ and Cl₂, each have a shift that is fitted to measured formation enthalpies.", "A label such as Cl1 counts that element's sites, in the structure's order.", "The formation energy is relative to bcc K, fcc Ag, Fe's fitted energy and Cl₂'s fitted energy.", "Our list of phases has no other structure of this formula, so none was compared.", "Its gap is called direct or indirect in the zone of the magnetic cell, which is twice as large as the crystal's primitive cell and folds its bands.", "In our tests on five chlorides and bromides, the gap in r²SCAN with a U was up to 1.5 eV too narrow.", "r²SCAN+U+rVV10 can choose the wrong magnetic order, or give one to a crystal that really has none."], "structure": {"cell": {"a": 7.172, "c": 8.289}, "sites": [["K", "1a", 0, 0, 0], ["Ag", "1b", 0, 0, 0.5], ["Fe", "2d", "1/3", "2/3", 0.2005], ["Cl", "2d", "1/3", "2/3", 0.9375], ["Cl", "6i", 0.1654, 0.8346, 0.2913]], "relaxed_in": "r²SCAN+U+rVV10 (U = 2.5 eV on Fe)", "before_relaxation": {"source": "a calculated one from the Alexandria database", "space_group": "P-3m1", "cell": {"a": 7.282, "c": 8.691}, "sites": [["K", "1a", 0, 0, 0], ["Ag", "1b", 0, 0, 0.5], ["Fe", "2d", "1/3", "2/3", 0.214], ["Cl", "2d", "1/3", "2/3", 0.9633], ["Cl", "6i", 0.1663, 0.8337, 0.2957]]}}, "values": {"formation_energy_eV_per_atom": -1.138, "energy_above_hull_meV_per_atom": 62, "band_gap_eV": 2.05, "gap_is_direct": false, "least_direct_gap_eV": 2.1, "density_g_per_cm3": 2.44, "volume_Å3_per_atom": 30.77, "magnetic_order": "antiferromagnetic", "kind_of_order_is_decided_in_this_method": true, "net_moment_μB_per_formula_unit": 0.0, "dimensions_of_bonding": 3, "is_polar": false, "nearest_neighbours_Å": {"Fe–Cl": 2.18, "Ag–Cl": 2.69, "K–Cl": 3.17}, "neighbours": {"K": "6 Cl at 3.17 Å", "Ag": "6 Cl at 2.69 Å [AgCl₆ octahedron, angles 83 to 97°]", "Fe": "4 Cl (1 at 2.18 and 3 at 2.22 Å) [FeCl₄ tetrahedron]", "Cl1": "1 Fe at 2.18 Å", "Cl2": "1 Fe at 2.22 Å, 1 Ag at 2.69 Å (Fe–Cl–Ag 160°) and 1 K at 3.17 Å"}, "lowest_mixture_of_other_formulas": [{"formula": "KFeCl4", "space_group": "P2_1/c", "share_of_atoms": 0.5, "formation_energy_eV_per_atom": -1.492, "structure_is_from": "the Materials Project"}, {"formula": "FeCl3", "space_group": "R-3", "share_of_atoms": 0.333, "formation_energy_eV_per_atom": -1.054, "structure_is_from": "the Materials Project"}, {"formula": "AgCl", "space_group": "Fm-3m", "share_of_atoms": 0.167, "formation_energy_eV_per_atom": -0.617, "structure_is_from": "the Materials Project"}], "energy_above_that_mixture_meV_per_atom": 62}, "notes_on_the_results": {"notes": ["Through its 6 Cl, Ag shares corners with 6 Fe. Through its 4 Cl, Fe shares corners with 3 Ag. That count leaves out K.", "Occupations of the d shells' natural orbitals, out of 1 for each spin, with U = 2.5 eV on Fe: Fe, majority 1.00 × 2, 0.99 × 3 and minority 0.25, 0.24 × 2, 0.13 × 2."]}, "run_times": {"relaxation_and_ground_state": ["The learned potential PET-OMat, first guess at the structure, which DFT may not use (12 atoms): 12 s on 4 vCPUs (Intel Xeon).", "r²SCAN+U+rVV10 single point, 8 runs (spin-polarised): from 14 s (12 atoms, 36 k-points, light settings) to 35 s (24 atoms, 9 k-points, light settings) on 4 vCPUs (Intel Xeon), summing to 3.0 min.", "r²SCAN+U+rVV10 single point, 8 runs (spin-polarised): from 5 s (12 atoms, 135 k-points) to 61 s (24 atoms, 72 k-points) on 16 vCPUs, summing to 3.1 min.", "r²SCAN+U+rVV10 relaxation (12 atoms, 36 k-points, spin-polarised, 6 steps): 6 s on 16 vCPUs (AMD EPYC).", "r²SCAN+U+rVV10 single point, 2 runs (12 atoms, 18 k-points, light settings): 22 to 70 s each on 4 vCPUs (Intel Xeon).", "r²SCAN+U+rVV10 single point with band energies, 3 runs (24 atoms, 72 k-points, spin-polarised): from 23 s (bands at 36 k-points) to 88 s (bands at 45 k-points) on 16 vCPUs, summing to 2.7 min.", "Together these used 1.9 vCPU-hours."]}}